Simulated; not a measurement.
{"property": "capture of carriers at a defect's level", "host": "Hf₀.₅Zr₀.₅O₂ in hafnia's polar orthorhombic form, with Hf and Zr in alternate (001) planes", "formula": "HfZrO4", "space_group": "Pc", "defect": "S on a site of O", "symbol": "S_O", "level": "(0/-1)", "lies_on": "site 1 of O's 4 kinds (1 Hf and 2 Zr at a mean 2.11 Å in the crystal)", "series": ["Capture at the levels of S_O in Hf₀.₅Zr₀.₅O₂ in hafnia's polar orthorhombic form, with Hf and Zr in alternate (001) planes", "Capture at the (0/-1) level of S_O in Hf₀.₅Zr₀.₅O₂ in hafnia's polar orthorhombic form, with Hf and Zr in alternate (001) planes, alone and with a neighbouring defect", "Capture at the (0/-1) level of defects on a site of O in Hf₀.₅Zr₀.₅O₂ in hafnia's polar orthorhombic form, with Hf and Zr in alternate (001) planes", "Capture at the (0/-1) level of S on an anion's site, in several hosts"], "method": "Every value is calculated by DFT, and not measured, in our plane-wave PAW DFT code. Each is under its method's name: the screened hybrid HSE06; DD-r²SCAN, which is r²SCAN with a share of 1/ε∞ = 0.205 of unscreened exact exchange; the middle-range hybrid HISS; or plain r²SCAN, whose gap is too narrow. The cell has 144 sites, on r²SCAN's lattice, with one mean-value k-point and smooth cutoffs centred on 510 eV (HSE06 and HISS) and 540 eV (DD-r²SCAN and r²SCAN). Each charge's start came from a search of many sites, shapes and spins in r²SCAN and HSE06. HSE06 relaxed those starts. To find two states that a downhill path joins, one charge's structure is then given the other charge and relaxed. Each method relaxed both states at those spins, and followed each along the line through the minima, with closed shells kept unpolarised. Lower electronic states were searched for at both minima's structures, and not at the other points. The points take a looser SCF tolerance than the default, which moved a test's energy by under 0.2 meV. Where the carrier leaves its orbital on the defect, the difference of the two curves is extended as a straight line. Levels have Kumagai and Oba's correction (Phys. Rev. B 89, 195205), and count from that method's own band edges. The ions beyond the cell are added, as a second vibration that a point charge displaces, to the relaxation energies, Huang–Rhys factors, light, barriers and cross-sections. Cross-sections follow Alkauskas, Yan and Van de Walle (Phys. Rev. B 90, 075202), on each method's anharmonic curves. All take HSE06's electron–phonon coupling with the bands within 26 meV of the edge, uncorrected for the cell's charge, and a point charge's Sommerfeld factor at HSE06's harmonic mean mass. That analysis is by our own code. There is no spin–orbit coupling, dispersion term, vibrational entropy or narrowing of the gap by vibrations.", "lab_check": {"result": "This kind missed most of the marks that were set before it was compared with measurements. Only its levels passed. The figures are HSE06's, mostly for Si, Ge and GaN, and no gate oxide or silicon nitride was checked.", "levels": "Passed in HSE06 and DD-r²SCAN, and missed in the other two. 55 of 57 were found, and missed by 0.13 eV on average (10% of the gap), and by up to 0.67. DD-r²SCAN's missed by 0.13, HISS's by 0.18 and r²SCAN's by 0.28. Differences within a host missed by 0.14 eV, which is 90% of their mean size, though those over 0.2 eV had the right sign in 93% of pairs. The only three in oxides (Ga₂O₃ and ZnO) were all about 0.4 eV too shallow (34 to 71% of their depth). HSE06's gaps of GaN and AlN are 8% too narrow, and the other hybrids' 5 to 16% too wide. Oxides' gaps may be further off.", "relaxation_energies": "Missed. 20 were too large by 0.17 eV on average (53% of the measured mean), as an offset and not a factor, and the other hybrids' were larger still. In GaN about 0.07 eV of that comes from how the measured ones are defined. Changes within a host were good to 28%, and those over 0.1 eV had the right sign in 96% of pairs. Ten phonon energies were 37% too low, largely as they leave out the ions beyond the cell.", "light": "Missed. All 16 energies were too low, by 0.45 eV on average (17%; DD-r²SCAN's missed by 12% and HISS's by 11%) and by up to 1.3 in ZnO, though changes over 0.2 eV within a host all had the right sign. Ten widths in GaN were within 11% on average, but their order was unreliable.", "cross_sections": "Missed badly. 30 of 44 got a value. The 16 that release under three times their relaxation energy were off by a median factor of 10, and by up to 10⁵. The other 14 were off by a median factor of about 6,000, and by up to 10¹⁰ or more, nearly all too low, as were all 7 at attractive centres.", "barriers": "Missed. The cross-sections' own had a value for only 11, which missed by 0.02 eV on average, or as much as their size. Of the 16 classical barriers on the curves, 8 were under 0.1 eV, and the rest were 0.12 to 2.3 eV. So a high barrier or a small cross-section here doesn't show that the real capture is slow."}, "known_error": "A random sample, of 69 levels of 25 defects, was repeated in HSE06 in a cell about twice as large, at one k-point. In gaps over 2 eV the levels moved by 0.3% of the gap on average, the relaxation energies by 1.5% of their mean and the barriers by 5% of theirs. In narrower gaps those were 1.3%, 7% and 27%, the last mostly in a few cases. Cross-sections typically moved under twofold, but at worst by over 10⁵ (in Ge). By the later, fuller set of those repeats, about one in nine distances between the minima, and one in seven Huang–Rhys factors, moved by 10% or more. Searching 26 crossings in all coordinates changed their barriers by about 20% of their mean, and lowered 5 by over 0.1 eV. In a small cell, VASP's HSE06 repeated 172 sums of the two relaxation energies to 0.3% of their mean in the wider gaps, and to 0.5% in the narrower. In one more it ended in another electronic state, and was 55% higher. A barrier that rests on an extended curve is rough. Searching 47 defects again, with three times the random moves, found a state that was over 0.1 eV lower at 5 of their 154 stable charges (3%), all in oxides.", "definitions": "Q is the mass-weighted distance along the straight line from the higher charge's minimum (x = 0) to the lower's (x = 1). A charge's relaxation energy is its energy at the other's structure above its own minimum. Its phonon energy is from the cell's curvature along Q about that minimum, and its Huang–Rhys factor counts the phonons in its relaxation. A barrier on the curves is the least classical energy at which the two states meet, with the carrier at its band's edge. Tunnelling or a crossing off the line can make a real activation energy far lower, and a repulsive centre's field adds to it. Marcus's is (released − λ)²/4λ, for the mean relaxation energy λ, where the two are within twofold. A capture is inverted if it releases more than the final charge's relaxation energy. Light's energies are vertical ones, between the level and that band's edge. They're given where they lie in the gap and both charges keep the carrier on the defect, and don't show that it glows. A width is at half height, for a Gaussian. It takes one vibration along the line for all those in the cell, and so is narrower than they would give wherever soft and stiff ones both take part. A cross-section is for direct capture by many phonons alone, into one final structure, and is the coefficient over √(3kT/m), with the density-of-states mass. It leaves out capture through excited or hydrogen-like states, other vibrations, Auger capture and light, so a real one can be far larger. The carrier is taken to be in its band, though many oxides trap holes by themselves. A host's atom between the sites, with an empty site beside it, has sometimes just swung aside by about 1 Å, with its bonds whole. A small v is a vacancy.", "notes_with_values_in_HSE06_unless_they_name_another_method": ["In this host HSE06 traps a hole with no defect, about 0.35 eV from its band's edge. So a defect binds one only by as much as its level is deeper than that.", "Some of these results are doubtful; see the notes after them."], "band_gap_eV": {"HSE06": 5.62, "DD-r²SCAN": 6.33, "HISS": 6.49, "r²SCAN": 4.47}, "level_above_valence_band_eV": {"HSE06": 5.29, "DD-r²SCAN": 5.71, "HISS": 6.03, "r²SCAN": 4.42}, "distance_between_the_minima_u½Å": {"HSE06": 1.91, "DD-r²SCAN": 1.99, "HISS": 1.72, "r²SCAN": 1.21}, "longest_move_of_an_atom_Å": {"HSE06": 0.18, "DD-r²SCAN": 0.18, "HISS": 0.16, "r²SCAN": 0.1}, "part_of_each_relaxation_energy_from_ions_beyond_the_cell_eV": 0.29, "states": [{"charge": 0, "net_spin_μB": 0, "structure_in_HSE06": "One S lies 0.42 Å from a 3-fold site of O, with 2 Zr at 2.36 to 2.42 Å, 2 Hf at 2.48 to 2.98 Å and 7 O at 2.60 to 3.00 Å.", "relaxation_energy_eV": {"HSE06": 0.88, "DD-r²SCAN": 0.94, "HISS": 0.91, "r²SCAN": 0.56}, "phonon_energy_meV": {"HSE06": 37, "DD-r²SCAN": 37, "HISS": 42, "r²SCAN": 39}, "Huang_Rhys_factor": {"HSE06": 20.0, "DD-r²SCAN": 21.0, "HISS": 18.0, "r²SCAN": 10.0}}, {"charge": -1, "net_spin_μB": 1, "structure_in_HSE06": "One S lies 0.39 Å from a 3-fold site of O, with 2 Zr at 2.37 to 2.41 Å, 2 Hf at 2.48 to 3.00 Å and 7 O at 2.62 to 2.98 Å.", "relaxation_is_a_rough_one_from_an_extended_curve_in": "HSE06, DD-r²SCAN, HISS and r²SCAN", "relaxation_energy_eV": {"HSE06": 0.6, "DD-r²SCAN": 0.64, "HISS": 0.71, "r²SCAN": 0.49}, "phonon_energy_meV": {"HSE06": 31, "DD-r²SCAN": 31, "HISS": 37, "r²SCAN": 28}, "Huang_Rhys_factor": {"HSE06": 13.0, "DD-r²SCAN": 15.0, "HISS": 15.0, "r²SCAN": 11.0}}], "electron_capture": {"reaction": "S_O(0) + e⁻ → S_O(-1)", "centre": "neutral", "energy_released_eV": {"HSE06": 0.33, "DD-r²SCAN": 0.62, "HISS": 0.46, "r²SCAN": 0.04}, "barrier_rests_on_an_extended_curve_in": "HSE06, DD-r²SCAN, HISS and r²SCAN", "barrier_on_the_curves_eV": {"HSE06": 0.04, "DD-r²SCAN": 0.0, "HISS": 0.03}, "Marcus's_barrier_eV": {"HSE06": 0.06, "DD-r²SCAN": 0.01, "HISS": 0.04, "r²SCAN": 0.11}, "absorbed_light_that_frees_the_carrier_eV": {"HSE06": 1.21, "DD-r²SCAN": 1.56, "HISS": 1.37, "r²SCAN": 0.6}, "doubts_on_the_cross_section": "A value over 2.4e-14 cm² passes what s-wave scattering allows at 300 K, so it only shows that the capture is very fast.", "direct_multiphonon_cross_section_at_300_K_cm²": {"HSE06": 2.6e-14, "DD-r²SCAN": 8.9e-14, "HISS": 2.6e-14, "r²SCAN": 6.3e-16}, "its_range_among_the_hybrids_in_decades": 0.5, "in_HSE06": {"coupling_eV_per_u½Å": 0.079, "coupling_taken_at": "S_O(-1)", "Sommerfeld_factor_at_300_K": 1.0, "coefficient_at_300_K_cm³_per_s": 2.3e-07, "cross_section_cm²": {"150 K": 3.6e-14, "450 K": 2.3e-14}, "its_activation_energy_near_300_K_eV": -0.01}}, "hole_capture": {"reaction": "S_O(-1) + h⁺ → S_O(0)", "centre": "attractive", "energy_released_eV": {"HSE06": 5.29, "DD-r²SCAN": 5.71, "HISS": 6.03, "r²SCAN": 4.42}, "barrier_rests_on_an_extended_curve_in": "r²SCAN", "barrier_on_the_curves_eV": {"HSE06": "over 2.5", "DD-r²SCAN": "over 2.5", "HISS": "over 2.5", "r²SCAN": "over 2.5"}, "Marcus's_barrier_eV": {"HSE06": "over 2.5", "DD-r²SCAN": "over 2.5", "HISS": "over 2.5", "r²SCAN": "over 2.5"}, "emitted_light_eV": {"HSE06": 4.41, "DD-r²SCAN": 4.77, "HISS": 5.12, "r²SCAN": 3.87}, "its_width_at_0_K_eV": {"HSE06": 0.52, "DD-r²SCAN": 0.54, "HISS": 0.54, "r²SCAN": 0.46}, "doubts_on_the_cross_section": "In HSE06 the capture releases over three times its relaxation energy, where one vibration gives far too little, and other routes usually take over. The coupling along the line is very weak, as it is where symmetry forbids it, so other vibrations, or a band just past the edge, may carry the capture. An attractive centre often captures much faster through its hydrogen-like states.", "direct_multiphonon_cross_section_at_300_K_cm²": {"HSE06": "under 1e-24", "DD-r²SCAN": "under 1e-24", "HISS": "under 1e-24", "r²SCAN": "under 1e-24"}, "in_HSE06": {"coupling_eV_per_u½Å": 0.0007, "coupling_taken_at": "S_O(-1)", "Sommerfeld_factor_at_300_K": 9.0}}, "agreement_between_methods": {"the_level_lies": {"in the gap's upper half": "HSE06, DD-r²SCAN, HISS and r²SCAN"}, "the_lower_barrier_on_the_curves_is": {"the electron's": "HSE06, DD-r²SCAN, HISS and r²SCAN"}, "the_electron's_capture_is": {"not inverted": "HSE06, DD-r²SCAN, HISS and r²SCAN"}, "the_hole's_capture_is": {"inverted": "HSE06, DD-r²SCAN, HISS and r²SCAN"}, "range_of_λ_among_the_hybrids_as_percent_of_its_mean": 9}, "atoms_in_HSE06": {"orbital_that_takes_the_carrier": "By Löwdin's projections at x = 0.5 and one k-point, which can make like atoms differ, it has 42% on Zr1 (mostly d), 17% on Zr4 (mostly d) and 5% on Zr3 (mostly d), and 10% on the half of the atoms that is furthest from the defect.", "bonds_and_near_distances_that_change_most_Å_from_0_to_-1": ["O6–Hf3 2.292 → 2.149", "Zr1–Zr4 3.33 → 3.19", "O4–Zr1 2.245 → 2.377", "O5–Zr1 2.055 → 2.132", "Zr4–O7 2.034 → 2.089", "O6–Zr1 2.076 → 2.129", "O5–Hf2 2.296 → 2.246"], "columns": "atom | place at x = 0, in Å from the defect's middle | move to x = 1, in Å | moments at x = 0 and 1, in μB | Bader charges likewise", "nearest_atoms": ["S1 | 0.00 0.00 0.00 | 0.02 0.04 -0.01 | 0.00 0.02 | -1.14 -1.16", "Zr1 | -0.74 2.18 0.49 | -0.09 0.00 0.03 | 0.00 0.41 | 2.61 2.34", "Zr2 | 2.19 -0.93 0.44 | 0.00 0.01 0.00 | 0.00 0.01 | 2.65 2.64", "Hf1 | -0.33 -0.92 -2.28 | 0.00 0.01 0.01 | 0.00 0.01 | 2.69 2.69", "O1 | 1.00 -2.22 -0.92 | 0.01 0.00 0.01 | 0.00 0.00 | -1.38 -1.38", "O2 | -2.51 1.00 -0.27 | -0.02 -0.07 -0.08 | 0.00 0.03 | -1.36 -1.37", "O3 | -1.71 -1.88 -0.96 | 0.01 -0.02 0.00 | 0.00 0.00 | -1.38 -1.39", "O4 | 0.92 2.88 -0.84 | 0.02 0.04 -0.03 | 0.00 0.01 | -1.39 -1.39", "Zr3 | -3.26 -0.78 0.38 | -0.01 -0.01 -0.01 | 0.00 0.03 | 2.74 2.72", "O5 | 0.73 2.92 1.72 | 0.03 0.00 0.01 | 0.00 0.02 | -1.38 -1.39", "Hf2 | 2.34 1.86 2.97 | -0.01 0.02 -0.02 | 0.00 0.00 | 2.78 2.77", "O6 | -1.95 3.33 1.73 | 0.04 0.13 0.12 | 0.00 0.04 | -1.38 -1.41", "Hf3 | -0.29 4.28 3.01 | 0.01 -0.01 -0.01 | 0.00 0.03 | 2.77 2.76", "Zr4 | -3.33 4.27 0.39 | 0.03 -0.06 0.03 | 0.00 0.18 | 2.74 2.62", "O7 | -2.43 5.96 -0.29 | 0.01 0.01 0.01 | 0.00 0.00 | -1.37 -1.37"]}, "curves_in_HSE06": {"columns": "x | Q in u½Å | the cell's energy in eV above its own minimum, of S_O(0) | of S_O(-1). Brackets mark a point that the curve leaves out, as one charge's electrons are changing their state there or before it, and a dash one that wasn't obtained.", "points": ["-2.05 | -3.93 | 2.611 | –", "-1.52 | -2.90 | 1.406 | –", "-1.00 | -1.91 | 0.603 | –", "-0.48 | -0.93 | 0.141 | (0.450)", "0.00 | 0.00 | 0.000 | (0.268)", "0.25 | 0.48 | 0.037 | 0.179", "0.50 | 0.96 | 0.149 | 0.090", "0.75 | 1.43 | 0.335 | 0.025", "1.00 | 1.91 | 0.596 | 0.000", "1.61 | 3.07 | 1.536 | 0.176", "2.10 | 4.02 | 2.625 | 0.621", "2.62 | 5.00 | 4.063 | 1.413", "3.15 | 6.02 | 5.871 | 2.610"]}, "host_crystal": {"primitive_cell_Å": ["0.0000 5.0511 0.0000", "-0.0077 0.0000 5.0781", "5.2654 0.0000 -0.0080"], "supercell_matrix": [[-2, 1, -1], [1, -2, -1], [-1, -2, 1]], "nearest_image_Å": 12.5, "means_over_directions_in_r²SCAN": {"optical_permittivity": 4.88, "static_permittivity": 23.6, "mean_longitudinal_optical_phonon_meV": 83}, "masses_of_one_band_and_valley_in_HSE06": {"electron": {"density_of_states": 1.8, "harmonic_mean": 1.8}, "hole": {"density_of_states": 2.5, "harmonic_mean": 1.7}}}, "notes_on_the_results": {"notes_with_values_in_HSE06_unless_they_name_another_method": ["This S_O(0) lies 0.05 eV above the lowest that was found at that charge, which lies on site 2 of O's 4 kinds (2 Hf and 1 Zr at a mean 2.11 Å in the crystal). The level between the two charges' lowest states, which needs a change of site, is at 5.34 eV from the valence band's edge."]}, "run_times": ["HSE06 relaxation and search for lower electronic states in our DFT code, 3 runs (144 atoms): 27 to 58 s each on one H100.", "HSE06 in our DFT code: both charges' relaxations, the points of both curves, and the searches for lower electronic states (144 atoms): 200 s on one H100.", "HSE06 relaxation of the perfect supercell, and band edges in the primitive cell, in our DFT code (144 atoms): 24 s on one H200.", "HSE06 electron–phonon couplings with the band edges in our DFT code (144 atoms): 108 s on one H100.", "DD-r²SCAN in our DFT code: both charges' relaxations, the points of both curves, and the searches for lower electronic states (144 atoms): 256 s on one H100.", "DD-r²SCAN relaxation of the perfect supercell, and band edges in the primitive cell, in our DFT code (144 atoms): 24 s on one H200.", "HISS in our DFT code: both charges' relaxations, the points of both curves, and the searches for lower electronic states (144 atoms): 280 s on one H100.", "HISS relaxation of the perfect supercell, and band edges in the primitive cell, in our DFT code (144 atoms): 34 s on one H200.", "r²SCAN in our DFT code: both charges' relaxations, the points of both curves, and the searches for lower electronic states (144 atoms): 911 s on 32 vCPUs (AMD EPYC 9755).", "r²SCAN relaxation of the perfect supercell, and band edges in the primitive cell, in our DFT code (144 atoms): 17 s on 32 vCPUs (AMD EPYC)."]}